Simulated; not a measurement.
{"formula": "Ni9Ga2Sn", "space_group": "P4/mmm", "property": "relaxed structure and formation energy", "method": {"name": "r²SCAN", "program": "dft", "known_error": "On magnetic metals in our tests, it missed measured formation enthalpies by 0.08 eV per atom and volumes by 2% on average. Its competing phases and elements may have used any of our builds. Put on one zero, their energies agreed within 0.13 meV per atom in nine of ten, but about one magnetic run in fifty ended in another state."}, "notes": ["A learned potential took the relaxation's first steps, and DFT finished it. No distortion of lower symmetry was looked for, except any that an order of spins or orbitals brings, so the crystal may be unstable against one.", "The values with spin–orbit coupling rest on a further run, with no atom moved and the spins started along c. All the others leave it out.", "The hull is built from a list of measured and predicted phases of these elements, in the same method. Most of those were relaxed by a learned potential and then loosely by DFT, which in a few left the potential's cell as it was.", "In our tests the cohesive energies of 22 transition metals missed by 0.4 eV per atom on average, and a compound carries its elements' errors in proportion.", "The states at the Fermi level are averaged over about 0.1 eV.", "A label such as Ni1 counts that element's sites, in the structure's order.", "The formation energy is relative to ferromagnetic fcc Ni, α-Ga and grey Sn.", "Our list of phases has no other structure of this formula, so none was compared.", "r²SCAN puts grey tin, the reference for Sn, about 0.1 eV per atom too far below white tin, the metal (against the real difference in Mehl et al., arXiv:2010.07168). So a metal's formation energy can be about 0.1 eV too high for each Sn atom, as our fit to measured intermetallics also finds, with a wide scatter. That changes its energy above the hull only where elemental Sn is a competing phase."], "caution": "Some of these results are doubtful; see the notes after them.", "structure": {"cell": {"a": 3.605, "c": 10.695}, "sites": [["Ni", "1a", 0, 0, 0], ["Ni", "2e", 0, 0.5, 0.5], ["Ni", "2g", 0, 0, 0.3382], ["Ni", "4i", 0, 0.5, 0.1778], ["Ga", "2h", 0.5, 0.5, 0.3387], ["Sn", "1c", 0.5, 0.5, 0]], "relaxed_in": "r²SCAN", "before_relaxation": {"source": "a calculated one from the Alexandria database", "space_group": "P4/mmm", "cell": {"a": 3.645, "c": 10.839}, "sites": [["Ni", "1a", 0, 0, 0], ["Ni", "2e", 0, 0.5, 0.5], ["Ni", "2g", 0, 0, 0.3382], ["Ni", "4i", 0, 0.5, 0.1774], ["Ga", "2h", 0.5, 0.5, 0.3388], ["Sn", "1c", 0.5, 0.5, 0]]}}, "values": {"formation_energy_eV_per_atom": -0.221, "energy_above_hull_meV_per_atom": 9, "cohesive_energy_eV_per_atom": 4.46, "band_gap_eV": 0.0, "states_at_fermi_level_per_eV_per_atom": 0.59, "unenhanced_sommerfeld_coefficient_mJ_per_K2_per_mol_of_atoms": 1.39, "density_g_per_cm3": 9.4, "volume_Å3_per_atom": 11.58, "magnetic_order": "ferromagnetic", "kind_of_order_is_decided_in_this_method": false, "net_moment_μB_per_formula_unit": 2.19, "formation_energy_with_spin_orbit_eV_per_atom": -0.221, "band_gap_with_spin_orbit_eV": 0.0, "states_at_fermi_level_with_spin_orbit_per_eV_per_atom": 0.59, "dimensions_of_bonding": 3, "is_polar": false, "nearest_neighbours_Å": {"Ni–Ga": 2.49, "Ni–Ni": 2.49, "Ni–Sn": 2.55}, "neighbours": {"Ni1": "4 Sn at 2.55 Å and 8 Ni at 2.62 Å [cuboctahedron]", "Ni2": "4 Ga at 2.49 Å and 8 Ni (4 at 2.50 and 4 at 2.55 Å) [cuboctahedron]", "Ni3": "8 Ni (4 at 2.49 and 4 at 2.50 Å) and 4 Ga at 2.55 Å [cuboctahedron]", "Ni4": "8 Ni (2 at 2.49, 4 at 2.55 and 2 at 2.62 Å), 2 Ga at 2.49 Å and 2 Sn at 2.62 Å [cuboctahedron]", "Ga": "12 Ni (8 at 2.49 and 4 at 2.55 Å) [cuboctahedron]", "Sn": "12 Ni (4 at 2.55 and 8 at 2.62 Å) [cuboctahedron]"}, "shortest_distances_of_other_pairs_Å": {"Ga–Ga": 3.45, "Sn–Sn": 3.6, "Ga–Sn": 3.62}, "lowest_mixture_of_other_formulas": [{"formula": "Ni3Ga", "space_group": "Pm-3m", "share_of_atoms": 0.667, "formation_energy_eV_per_atom": -0.278, "structure_is_from": "the Materials Project"}, {"formula": "Ni3Sn2", "space_group": "Pnma", "share_of_atoms": 0.208, "formation_energy_eV_per_atom": -0.215, "structure_is_from": "the Materials Project"}, {"formula": "Ni", "share_of_atoms": 0.125}], "energy_above_that_mixture_meV_per_atom": 9}, "notes_on_the_results": {"notes": ["The relaxed crystal is itself among the listed phases, one from Alexandria.", "The magnetic order is undecided, since the lowest states are too close to rank with confidence. DFT often gives a metal weak moments that the real one lacks, so this one's may not be real."]}, "run_times": {"relaxation_and_ground_state": ["The learned potential PET-OMat, first guess at the structure, which DFT may not use (12 atoms): 10 s on 4 vCPUs (AMD EPYC).", "r²SCAN single point, 14 runs (12 atoms): from 12 s (324 k-points, light settings) to 55 s (324 k-points, spin-polarised, light settings) on 4 vCPUs (AMD EPYC), summing to 7.7 min.", "r²SCAN single point, 33 runs (spin-polarised): from 12 s (12 atoms, 324 k-points, light settings) to 1.7 min (24 atoms, 192 k-points, light settings) on 16 vCPUs (AMD EPYC), summing to 12 min.", "r²SCAN relaxation (12 atoms, 256 k-points, spin-polarised, 5 steps): 17 s on 16 vCPUs (AMD EPYC).", "r²SCAN single point, 13 runs (spin-polarised, light settings): from 47 s (12 atoms, 324 k-points) to 5.4 min (24 atoms, 192 k-points) on 16 vCPUs (AMD EPYC), summing to 31 min.", "r²SCAN single point (24 atoms, 192 k-points, spin-polarised, light settings): 4.8 min on 32 vCPUs (AMD EPYC).", "r²SCAN single point (12 atoms, 324 k-points, spin-polarised, light settings): 1.8 min on 4 vCPUs (AMD EPYC).", "r²SCAN single point with band energies (12 atoms, 784 k-points, bands at 170 k-points, spin-polarised): 30 s on 16 vCPUs (AMD EPYC).", "r²SCAN single point with density of states (12 atoms, 128 k-points, 1,024-point k-mesh for the density of states, spin-polarised): 16 s on 16 vCPUs (AMD EPYC).", "r²SCAN+SOC single point with density of states (12 atoms, 128 k-points, 1,024-point k-mesh for the density of states): 38 s on 16 vCPUs (AMD EPYC).", "Together these used 15 vCPU-hours."]}}